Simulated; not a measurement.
{"formula": "ScPdZnIn", "space_group": "F-43m", "property": "optical response and colour of a metal", "method": {"name": "r²SCAN", "program": "dft", "known_error": "In our tests on 21 metals, its reflectance near 633 nm missed the measured one by 4 percentage points in the median, but by 19 to 28 in copper, TiN and AuAl₂, and in an earlier test by 38 in VN."}, "notes": ["The spectrum is that of independent particles, without local fields or spin–orbit coupling. The free electrons' damping isn't calculated, but taken as 0.1 eV. The transitions between bands are smeared by 0.1 eV, and their lifetimes, which would smooth peaks and dips, are left out.", "A reflectance is a flat surface's at normal incidence, and the colour is that of its mirror reflection in daylight. They and ε are means over polarisations. The film is free-standing and has that mean ε, and the sunlight is AM1.5G. The sphere is far smaller than the wavelength, and a value for a range is a mean over photon energy. The dip is the lowest clear local minimum from 390 to 750 nm, and its place is only rough.", "The lowest plasmon is taken as the first energy at which ε₁ rises through zero with an ε₂ under 2, or under 5 if that zero is sharp. The strongest peak of energy loss can lie far higher. Over 8 eV ε₁ often grazes zero, so the plasmon can be many eV wide, and another zero could have counted. Its energy hasn't been tested against measurement."], "values": {"unscreened_plasma_energy_of_free_electrons_eV": 4.85, "lowest_plasmon_eV": 12.57, "interband_onset_eV": null, "reflectance_percent": {"450 nm": 36, "550 nm": 48, "633 nm": 59, "650 nm": 61}, "permittivity_at_633_nm": {"ε1": -6.3, "ε2": 13}, "dip_in_reflectance": {"wavelength_nm": 460, "reflectance_percent": 34}, "interband_ε2": {"0.5 eV": 21, "0.75 eV": 16, "1 eV": 14, "1.25 eV": 36, "1.5 eV": 44, "2 eV": 12, "3 eV": 11, "5 eV": 10}, "plasmonic_quality_−ε1/ε2_at_633_nm": 0.48, "colour_CIELAB": {"L*": 75, "a*": 5, "b*": 14, "C*": 15}, "sunlight_absorbed_by_an_opaque_piece_percent": 44, "daylight_through_a_10_nm_film_percent": 37, "absorption_of_a_small_sphere_in_water_um2_per_um3": {"400 to 700 nm": 19, "700 to 1350 nm": 4.1}, "mean_interband_ε2_from_800_to_2500_nm": 25}, "structure": {"cell": {"a": 6.546}, "sites": [["Sc", "4a", 0, 0, 0], ["Pd", "4c", 0.25, 0.25, 0.25], ["Zn", "4d", 0.75, 0.75, 0.75], ["In", "4b", 0.5, 0.5, 0.5]], "relaxed_in": "r²SCAN", "starting_structure": "a calculated one from the Alexandria database"}, "ground_state": {"method": "r²SCAN", "program": "dft", "energy_above_hull_meV_per_atom": 27, "magnetic_order": "none"}, "notes_on_the_results": {"notes": ["The mean ε₁ first rises through zero at 0.93 eV, but with an ε₂ of 17 that is too damped to count as a plasmon. The lowest zero that is sharp, or has little loss, is the plasmon at 12.57 eV.", "Up to 8 eV, the mean ε₂ of the transitions between bands has local peaks of 45 at 1.4 eV, 16 at 3.9 eV and 4.5 at 6.8 eV. It is already over 1 at 0.3 eV, the lowest energy that is looked at, so no onset is given. A clear window, in which it stays under 1 just above the plasmon, is looked for only where the plasmon lies under 5 eV.", "Between 0.5 and 5 eV, a small sphere of it in water absorbs with its most prominent peak at 4.92 eV, where its cross-section for each volume is 56 μm² per μm³ and ε is −2.6 + 9.3i. The sphere's plasmon needs ε₁ near −3.5 and a small ε₂."]}, "run_times": {"this_property": ["r²SCAN single point with independent-particle optics (4 atoms, 1,024 k-points, 60 bands, k·p interpolation between the k-points): 29 s on 4 vCPUs (AMD EPYC)."]}}